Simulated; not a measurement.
{"film": "amorphous Ga–Zn oxide (Ga:Zn = 1:1)", "defect": "two H in an oxygen vacancy", "method": "Plane-wave PAW DFT in VASP 6.6.1, with the potentials In_d, Ga_d_GW, Zn, O and H, at 450 eV, in a periodic amorphous cell of about 72 metal atoms, made self-consistent at the one k-point (¼, ¼, ¼). Each run begins with a rough one in PBEsol, which in a charged cell gives a BRMIX warning, as it starts from neutral atoms. Every run is a single point at a structure that r²SCAN relaxed in our DFT code, in a cell that a learned potential had quenched. A defect's structure is a minimum from a search about one site. It needn't be the lowest there, nor its charge the stable one. The cell has one defect for about 100 O, and a uniform background cancels any charge. Its O are matched to the perfect film's by the least movement, which also names any vacant site, and a distance from the defect is from the nearest of that site and its H. r²SCAN and LAK are meta-GGAs, and HSE06 is a screened hybrid. A shift is a core electron's binding energy, as XPS sees it, less its element's mean in the perfect cell. An initial-state shift has no hole, and is that of the depth of r²SCAN's 1s level, for the metals too. A shift with the hole comes from the cost in total energy of taking an electron from one atom's O 1s, In 3d, Ga 2p or Zn 2p shell and out of the cell, while the valence electrons relax, without spin, and the atoms and the other core electrons are held. That cost less the 1s level's depth is set against its mean over eight O, or two atoms of that metal, drawn at random from the perfect cell, and the difference is added to the initial-state shift. A defect's cell is aligned with the perfect one on the levels of the half of the atoms that lie furthest from the defect. The atoms described are any hydroxyl's O, the nearest metal to any H on metal and, where electrons are trapped, the nearby metal or pair of metals whose spheres gain most s electrons in r²SCAN. Beside an H, those must also match the metals that hold the electrons in our DFT code. If that leaves no O or no metal, the most changed one is added, which is that within 4 Å whose 1s level the defect moves most, up or down. In, Ga and Zn count as bonded to O within 2.65, 2.35 and 2.5 Å, and to H within 2.45, 2.2 and 2.25, and H to O within 1.3.", "film's_making": "The film is modelled by 8 cubic, periodic and stoichiometric cells of 162 atoms, with no surface and no hydrogen of their own. A learned potential cooled each from a melt, at 10 K/ps from 1,900 to 700 K, at no pressure. r²SCAN relaxed the cells to zero pressure, though a cube keeps a shear stress of about 1 GPa, and aged them: it put a vacancy (neutral, and +2) or a proton at each O, or a hydride beside each metal atom, relaxed, undid that and relaxed again, and kept any form that was over 0.04 eV lower with no O–O or metal–metal bond. A wider search can still find lower ones. A sputtered or ALD film isn't made so, and its structure may differ.", "known_errors": "An initial-state shift can have the wrong sign beside a defect: in our first 450 or so defects, r²SCAN's hole added 0.4 to 1.0 eV at a hydroxyl, and took 0.3 to 1.0 eV from a metal with trapped electrons, 0.2 ± 0.1 from a hydride's metal and 0.1 ± 0.2 from an O beside a vacancy. Beside a charged defect that was alone, with no free carriers, the shifts would be roughly 0.2 eV higher for each positive charge and lower for each negative one, which can be 100% of them, and that isn't added. The few drawn atoms leave the zero of the shifts with a hole unsure by about 0.04 eV, or 8% of a shift of 0.5 eV. In five defects' cells, a cutoff of 600 eV or four k-points moved r²SCAN's shifts by at most 0.01 eV, or 2% of their mean size. Between gases, such shifts were within about 5% of those of PySCF with all electrons, though each metal had only two or three gases. No larger cell was tried, and no second code has repeated a film.", "lab_check": "Against hydroxyls' measured O 1s shifts in eight crystalline hydroxides and oxyhydroxides, r²SCAN's were 14% (0.16 eV) off on average, mostly too small, which passes our bar of 25%. LAK's and HSE06's were 12% off. In amorphous InGaZnO₄, ZnGa₂O₄ and ZnAl₂O₄, seven separations of O 1s from a metal's line, less the same in that metal's own oxide, were 92% (0.23 eV) off in r²SCAN, which misses that bar, though the sources themselves scatter by 0.1 to 0.3 eV. The shifts of metal–metal bonds in GaSe and InSe had the right sign and were 33% too small, but are too few for a test. No shift at a vacancy or a hydride was checked.", "series": "XPS shifts: pairs of H in oxygen vacancies in amorphous Ga–Zn oxide (Ga:Zn = 1:1)", "cell": {"name": "cell 1, site 138", "atoms_with_no_defect": "Ga36 Zn36 O90", "side_Å": 12.61, "film's_density_g/cm³": 5.17}, "charge": "+2", "hydrogen_is": "one H on metal and a hydroxyl", "metals_about_the_vacant_site_in_the_perfect_film": "Ga2Zn2", "atoms_within_4_Å_of_the_defect_or_described_below,_by_their_numbers_in_this_cell,_xyz_in_Å": "the vacant site: 0.40 -0.01 0.09; H 161: 0.00 0.00 0.00; H 162: -3.49 0.48 0.93; O 117: -2.84 0.49 0.20; Ga 13: -1.11 0.53 0.96; O 132: -4.79 1.01 2.53; Ga 18: -3.84 1.62 -1.14; O 113: -5.41 1.27 -0.32; Zn 65: 0.80 -1.28 2.30; O 123: 2.25 1.91 0.11; O 136: -0.95 -0.53 2.51; Ga 15: -6.03 1.72 1.37; Zn 39: 3.21 0.19 0.73; O 74: -0.83 -2.76 -0.51; Zn 63: -0.22 -2.02 -2.13; O 100: -1.04 2.24 1.61; Ga 23: 1.30 2.45 -1.36; O 87: -0.49 2.62 -1.51; Ga 31: -5.07 -0.61 3.35; O 99: 2.39 -0.19 2.50; O 89: -5.01 -2.04 2.17; O 76: -3.38 3.33 -0.57; O 114: -0.73 -0.61 -3.29; O 135: 1.40 -2.98 1.63; O 98: 3.71 -0.49 -1.21; Zn 70: -1.47 3.38 0.02; Zn 59: -4.12 2.43 3.95; O 126: 1.53 1.50 -3.04; O 148: -6.20 -1.51 -0.56; O 146: -3.21 0.82 -2.73; O 95: -3.60 -0.52 4.48; Ga 0: -2.01 -1.21 3.88; Zn 56: -4.03 4.20 1.05; O 85: -3.36 -1.98 -2.02; Ga 20: 5.68 0.19 -0.78; O 150: -5.76 3.48 1.84", "atoms": [{"line": "O 1s of atom 117", "is": "a hydroxyl's O", "neighbours_(and_how_many_O_each_metal_has)": "Ga at 1.90 Å (3 O), Ga at 2.02 Å (5 O); H at 0.976 Å", "from_the_defect_Å": 0.98, "in_the_perfect_film": "Ga at 1.81 Å (4 O), Ga at 1.84 Å (4 O), Zn at 2.16 Å (4 O)", "moved_from_there_Å": 0.85, "initial-state_shift_in_r²SCAN_eV": 0.65, "of_which_the_change_from_the_perfect_film_eV": 0.86, "shift_with_the_hole_eV": {"r²SCAN": 1.47, "LAK": 1.6, "HSE06": 1.5}}, {"line": "Ga 2p of atom 13", "is": "the nearest metal to an H on metal", "neighbours": "O at 1.83, 1.88 and 1.90 Å; H at 1.56 Å; nearest metal Zn at 2.95 Å", "from_the_defect_Å": 1.56, "in_the_perfect_film": "O at 1.81, 1.81, 1.84 and 1.96 Å; nearest metal Zn at 2.79 Å", "moved_from_there_Å": 0.14, "initial-state_shift_in_r²SCAN_eV": 0.08, "of_which_the_change_from_the_perfect_film_eV": 0.04, "shift_with_the_hole_eV": {"r²SCAN": 0.07, "LAK": 0.06, "HSE06": 0.06}}], "other_atoms_within_4_Å": {"columns": "the atom (and its neighbours), its distance from the defect in Å, its initial-state shift in r²SCAN, and the change in that from the perfect film, in eV", "rows": ["O 132 (Ga2Zn) 2.13 0.08 0.06", "Ga 18 (5 O, was 4 O) 2.39 0.04 0.36", "O 113 (Ga3) 2.42 -0.40 0.04", "Zn 65 (3 O, was 4 O) 2.58 0.81 0.42", "O 123 (Ga2Zn) 2.66 0.22 0.28", "O 136 (Ga2Zn) 2.74 0.37 0.00", "Ga 15 (4 O) 2.86 -0.10 0.10", "Zn 39 (4 O, was 5 O) 2.90 0.15 0.20", "O 74 (GaZn2) 2.93 0.28 0.50", "Zn 63 (3 O, was 4 O) 2.94 1.19 0.90", "O 100 (Ga2Zn) 2.95 -0.27 -0.32", "Ga 23 (4 O) 3.00 0.24 0.22", "O 87 (GaZn2) 3.06 -0.41 -0.04", "Ga 31 (4 O) 3.09 0.23 -0.08", "O 99 (Zn4) 3.14 0.26 0.14", "O 89 (Ga3) 3.19 0.70 -0.07", "O 76 (GaZn3, was GaZn2) 3.22 -0.12 0.29", "O 114 (Ga2Zn) 3.43 0.77 0.37", "O 135 (GaZn3) 3.50 0.41 0.04", "O 98 (Ga2Zn2) 3.59 0.37 0.27", "Zn 70 (4 O) 3.65 -0.76 -0.02", "Zn 59 (4 O) 3.65 0.14 -0.08", "O 126 (Ga3Zn, was Ga2Zn) 3.66 0.60 0.52", "O 148 (Ga2Zn) 3.67 -0.12 0.06", "O 146 (Ga3) 3.68 0.36 0.11", "O 95 (Ga2Zn) 3.69 0.30 -0.04", "Ga 0 (4 O) 3.71 0.30 -0.09", "Zn 56 (4 O) 3.76 -0.12 0.01", "O 85 (Ga2Zn) 3.84 0.35 0.13", "Ga 20 (5 O) 3.85 -0.20 0.04", "O 150 (Ga2Zn2) 3.87 0.34 0.05"]}, "initial-state_shifts_in_r²SCAN_of_the_cell's_88_O_other_than_a_hydroxyl's": {"mean_change_from_the_perfect_film_of_the_19_within_4_Å_eV": 0.12, "greatest_eV": {"here": 0.84, "at_the_same_sites_in_the_perfect_film": 0.8}, "number_over_+0.8_eV": {"here": 1, "at_the_same_sites_in_the_perfect_film": 1}}, "rough_addition_to_the_shifts_beside_the_defect_if_it_were_alone,_with_no_background_or_free_carriers,_as_a_point_charge_in_the_film's_calculated_static_permittivity_eV": 0.5, "mean_seconds_for_one_hole_on_16_vCPUs,_with_the_last_two_starting_from_r²SCAN's_orbitals": {"the start in PBEsol": 268, "r²SCAN": 390, "LAK": 420, "HSE06": 2940}, "run_times": ["r²SCAN ground state, with core levels and field gradients, in VASP, 2 runs (162 to 163 atoms): 628 to 800 s each on 16 vCPUs (AMD EPYC).", "single points with a core hole in r²SCAN, then LAK, then HSE06, in VASP, 2 runs (163 atoms): 3,736 to 4,304 s each on 16 vCPUs (AMD EPYC).", "LAK ground state, with core levels and field gradients, in VASP (163 atoms): 1,068 s on 16 vCPUs (AMD EPYC).", "HSE06 ground state, with core levels and field gradients, in VASP (163 atoms): 2,864 s on 16 vCPUs (Intel Xeon)."]}